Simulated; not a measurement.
{"formula": "La3PTe2", "space_group": "C2/m", "property": "electric field gradients and quadrupole couplings", "method": {"name": "r²SCAN+rVV10", "program": "dft", "known_error": "In our tests on 74 crystals, 83 quadrupole couplings of various elements lay typically 10% from the measured ones, and within 25% four times in five, though small ones can be far off."}, "notes": ["The gradients are for atoms at rest. Vzz is the tensor's principal value of largest size. A coupling is the size of eQVzz/h, for the isotope's tabulated quadrupole moment Q (Stone, IAEA, INDC(NDS)-0833, 2021). A site's number counts its element's sites in the structure's order.", "Spin–orbit coupling is left out, which can move the gradients at and beside Te. In our tests it moved some heavy elements' by next to nothing, and Bi's in Bi₂Se₃ by over half."], "caution": "Some of these results are doubtful; see the notes after them.", "structure": {"cell": {"a": 7.69, "b": 13.31, "c": 7.839, "beta": 109.09}, "sites": [["La", "4i", 0.2801, 0, 0.7794], ["La", "8j", 0.2479, 0.3233, 0.7751], ["P", "4g", 0, 0.3323, 0], ["Te", "2a", 0, 0, 0], ["Te", "2d", 0, 0.5, 0.5], ["Te", "4h", 0, 0.1597, 0.5]], "relaxed_in": "r²SCAN+rVV10", "starting_structure": "a calculated one from the Alexandria database"}, "values": {"sites": {"La1": {"Vzz_1e21_V_per_m2": 2.02, "asymmetry": 0.4, "Vzz_axis": "towards a neighbouring Te", "isotope": "139La", "quadrupole_coupling_size_MHz": 10.0, "highest_NQR_line_MHz": 2.12}, "La2": {"Vzz_1e21_V_per_m2": 2.22, "asymmetry": 0.53, "Vzz_axis": "towards a neighbouring Te", "isotope": "139La", "quadrupole_coupling_size_MHz": 11.0, "highest_NQR_line_MHz": 2.3}, "P": {"Vzz_1e21_V_per_m2": 0.22, "asymmetry": 0.38}, "Te1": {"Vzz_1e21_V_per_m2": null}, "Te2": {"Vzz_1e21_V_per_m2": -5.39, "asymmetry": 0.06}, "Te3": {"Vzz_1e21_V_per_m2": 2.84, "asymmetry": 0.34}}}, "ground_state": {"method": "r²SCAN+rVV10", "program": "dft", "energy_above_hull_meV_per_atom": 0, "magnetic_order": "none"}, "notes_on_the_results": {"notes": ["In 10²¹ V/m², Vzz comes out as −0.83 (asymmetry 0.54) at Te1. That isn't given as a value, since it changes much with the k-points.", "At P, Te2 and Te3, a coarser mesh of k-points may change the gradient by up to a quarter, or by 0.04 × 10²¹ V/m² where it is small."]}, "run_times": {"this_property": ["r²SCAN+rVV10 single point with electric field gradients, 2 runs (12 atoms): 18 s (252 k-points) and 37 s (525 k-points) on 16 vCPUs (AMD EPYC)."]}}